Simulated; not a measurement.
{"formula": "La5Nb2O12", "space_group": "C2/m", "property": "a calculation that gave no result", "of": {"calculation": "a search for hops corrected by DFT", "settings": {"ion": "La", "by": "interstitial", "directions": 3}}, "method": {"name": "a search for hops corrected by DFT, for the crystal as relaxed in r²SCAN", "program": "UPET 0.3.1, and the DFT code"}, "notes": ["The remaining notes are on the crystal's structure and ground state.", "r²SCAN can choose the wrong magnetic order, or give one to a crystal that really has none."], "caution": "The crystal's structure or ground state is in some doubt; see the notes after the results.", "structure": {"cell": {"a": 12.962, "b": 6.118, "c": 7.857, "beta": 107.49}, "sites": [["La", "2a", 0, 0, 0], ["La", "4i", 0.3078, 0, 0.1408], ["La", "4i", 0.3085, 0, 0.6691], ["Nb", "4h", 0, 0.2334, 0.5], ["O", "4i", 0.0016, 0, 0.6853], ["O", "4i", 0.4989, 0, 0.6723], ["O", "8j", 0.1561, 0.2496, 0.0789], ["O", "8j", 0.1577, 0.261, 0.5776]], "relaxed_in": "r²SCAN", "starting_structure": "a calculated one from the Alexandria database"}, "ground_state": {"method": "r²SCAN", "program": "dft", "energy_above_hull_meV_per_atom": 13, "magnetic_order": "antiferromagnetic"}, "notes_on_the_results": {"notes": ["No barrier is given for interstitial La in all three directions, since DFT didn't settle the saddle in 10 steps from the learned potential's structure. The search ran in the learned potential PET-OMat, in a supercell of 76 atoms that repeats every 10.0 Å, with the crystal's lattice held. The interstitial is made by adding La³⁺, against a uniform background charge. A real interstitial may take a lower charge than that. In PET-OMat the perfect supercell is slightly unstable: relaxed from small random shifts, its atoms end up to 0.11 Å from their sites, and its energy falls by 4.9 meV per atom, or 0.37 eV in all. The hops are those of the distorted supercell, with one of each kind standing for the rest. As the potential relaxes it in this supercell, without DFT, the interstitial can rest in several forms. Form A is at (0.50, 0.00, 0.00), with 6 O at 2.37 to 2.43 Å and 6 La at 3.26 to 3.48 Å. Form B, which is 1.53 eV higher, is at (0.32, 0.50, 0.66), with 7 O at 2.31 to 2.48 Å, 2 Nb at 3.36 Å and 5 La at 3.01 to 3.28 Å. Form C, which is 2.54 eV higher, is at (0.16, 0.00, 0.84), with 7 O at 2.24 to 2.60 Å, 2 Nb at 3.30 Å and 5 La at 2.90 to 3.28 Å. Energies are counted from the interstitial's lowest form, and the potential's values, in the same supercell, are in brackets. Those values, all of the potential's other figures below and the lengths of the hops come from structures that the potential relaxed and DFT didn't. The interstitial's hops calculated in r²SCAN are one from form A to form B, in which 2 atoms move, but not in step, by 3.01 and 2.57 Å, with its saddle at 3.13 eV (2.83); one from form A to form B, of 4.24 Å, at 3.37 eV (3.55); one from form A to form A, in which 2 atoms move, but not in step, by 4.87 and 3.01 Å, at 3.52 eV (3.52). DFT's steps broke off before they had settled the saddle at 3.37 eV, so that energy is only the last step's, and is no result. The potential's own energies, on structures that it relaxed and DFT didn't, give 3.52 eV in this supercell. Taken as they stand, DFT's give a path in all three directions at 3.37 eV. That figure comes from a run that broke down, so it is no result. The path also needs 1 other kind of hop, with a lower saddle, which only the potential calculated. The potential's own figures are also in doubt, since the top of a hop that may decide the barrier changes from 1.13 to 0.92 eV between supercells of 76 and 304 atoms. Within one search, any second potential only recalculates the energies, with no atom moved, and its figures aren't given here.", "The remaining notes are on the crystal's structure and ground state.", "Where a spin is spread over several atoms, as here, the gap in r²SCAN was typically about half of HSE06's in our tests."]}, "run_times": {"this_calculation": ["The learned potential PET-OMat, relaxations and nudged elastic bands for an interstitial's hops, then single points of the smaller cell in MACE-MPA-0 (77 atoms, at least 25 paths, minima and saddles relaxed again with 305 atoms): 99 min on 16 vCPUs (AMD EPYC).", "The learned potential PET-OMat, finite-difference Hessian to precondition DFT's steps, 4 runs (77 atoms): 50 to 70 s each on 4 vCPUs (AMD EPYC), summing to 4.0 min.", "r²SCAN single point, 38 runs (77 atoms, 1 k-point, spin-polarised, charged cell): 14 to 29 s each on 16 vCPUs (AMD EPYC), summing to 14 min.", "Together these used 30 vCPU-hours."]}}